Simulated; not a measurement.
{"material": "monolayer α-In₂Se₃ (octahedral In down) on TiTe₂", "family": "contacts to monolayer semiconductors", "design": {"channel": "octa-down-In2Se3", "contact": "TiTe2", "face": null}, "system": "monolayer α-In₂Se₃ (octahedral In down) on TiTe₂", "channel": "α-In₂Se₃ (octahedral In down)", "contact": "TiTe₂", "contact_structure": "1T", "contact_face": "(0001)", "method": "One unstrained sheet on a slab of the contact, relaxed in r²SCAN+rVV10 by our DFT code, with 0.1 eV of Gaussian smearing, from a structure that the learned potential PET-MAD had chosen and relaxed. The free sheet's HSE06 band edges, with spin–orbit shifts from r²SCAN in VASP, are placed by the electrostatic potential at the sheet's innermost atoms. The values are the cells' weighted mean.", "check_against_measurements": {"summary": "Against published spectra of 18 monolayers on clean conductors (such as those of Bruix et al.), hole barriers were 0.20 eV off (root mean square, and 0.64 at worst), and the change from one channel to another 0.13 eV off, while three monolayer transistors' electron barriers (Xing et al. and Liu et al.) were 0.16 to 0.63 eV under the calculated ones. The change from one contact to another is much less sure: in those spectra it was 0.23 eV off, no better than predicting no change (0.20), and in devices, mostly of thicker flakes that were calculated as one sheet, it was 0.34 eV off against 0.42, a gain that rests on one laboratory's series, with only 5 of 14 large calculated changes measured at half their size or more. One more measured contact gave no result, as its relaxation didn't settle. A later comparison, with one spectrum each of MoSSe, WSSe, PtTe₂, phosphorene, arsenene and PbI₂ (such as that of Sakano et al.), was worse: their hole barriers were 0.38 eV off (0.73 for phosphorene), and a change of channel 0.41 eV, against 0.73 for predicting none. Beyond those, only the dichalcogenides of Mo and W, PtSe₂, InSe and GaSe were compared. The other properties, the metallic compounds and most of the other contacts weren't.", "properties": {"electron barrier": {"bar": "missed, with an error of 0.23 eV in a change of contact in spectra, against 0.20 for predicting no change, though it met the bar in devices and, over all the spectra, for a change of channel", "least_change_taken_as_resolved": "0.45 eV"}, "hole barrier": {"bar": "missed, with an error of 0.23 eV in a change of contact in spectra, against 0.20 for predicting no change, though it met the bar in devices and, over all the spectra, for a change of channel", "least_change_taken_as_resolved": "0.45 eV"}}, "failed": {"a barrier's change between two contacts, against spectra": "an error in a change of 0.23 eV, against a bar of 0.40 and 0.20 for predicting no change, though it beat that against devices"}}, "limits": "This is an ideal, clean and static contact to an undoped sheet, unlike a metal that is evaporated straight onto one. The free sheet's edges are moved rigidly, which leaves out the contact's screening of the gap and the mixing of their states. Barriers read from transistors can be far lower. Only pure Fe, Co and Ni have spin, and no charge density wave is looked for, though a contact's free top layer can relax into one. The sheet can shift one thin slab's work function by up to about 0.3 eV.", "notes": ["its edges are moved with the potential at its middle, so once carriers enter a band that lies on one side, the barriers can be off by about 0.3 eV"], "definitions": "The electron barrier is the sheet's conduction edge less the Fermi level, and the hole barrier the Fermi level less its valence edge. The spacing is between the two facing planes of atoms. The work of separation parts the two without letting either relax.", "free_sheet": {"structure": "α", "lattice_A": [4.028, 4.028], "ionisation_energy_eV": 6.893, "electron_affinity_eV": 5.355}, "values": {"electron_barrier_eV": -0.102, "hole_barrier_eV": 1.639, "work_function_of_slab_underside_eV": 4.996, "vacuum_level_change_on_adding_sheet_eV": -1.025, "rigid_work_of_separation_J_per_m2": 0.254, "spacing_between_outer_planes_A": 3.51}, "cells": [{"contact_thickness": "2 layers", "contact_strains": [0.0348, -0.042], "area_A2": 196.7, "weight": 1, "values": {"electron_barrier_eV": -0.102, "hole_barrier_eV": 1.639, "work_function_of_slab_underside_eV": 4.996, "vacuum_level_change_on_adding_sheet_eV": -1.025, "rigid_work_of_separation_J_per_m2": 0.254, "spacing_between_outer_planes_A": 3.51}, "largest_force_eV_per_A": 0.018, "structure_from_learned_potential": {"cell_A": [[-12.083, -6.976, 0.0], [4.028, -13.953, 0.0], [0.0, 0.0, 34.413]], "symbols": ["Se", "In", "Se", "In", "Se", "Se", "In", "Se", "In", "Se", "Se", "In", "Se", "In", "Se", "Se", "In", "Se", "In", "Se", "Se", "In", "Se", "In", "Se", "Se", "In", "Se", "In", "Se", "Se", "In", "Se", "In", "Se", "Se", "In", "Se", "In", "Se", "Se", "In", "Se", "In", "Se", "Se", "In", "Se", "In", "Se", "Se", "In", "Se", "In", "Se", "Se", "In", "Se", "In", "Se", "Se", "In", "Se", "In", "Se", "Se", "In", "Se", "In", "Se", "Te", "Te", "Te", "Te", "Te", "Te", "Te", "Te", "Te", "Te", "Te", "Te", "Te", "Te", "Te", "Te", "Ti", "Ti", "Ti", "Ti", "Ti", "Ti", "Ti", "Ti", "Ti", "Ti", "Ti", "Ti", "Ti", "Ti", "Ti", "Ti", "Te", "Te", "Te", "Te", "Te", "Te", "Te", "Te", "Te", "Te", "Te", "Te", "Te", "Te", "Te", "Te", "Te", "Te", "Te", "Te", "Te", "Te", "Te", "Te", "Te", "Te", "Te", "Te", "Te", "Te", "Te", "Te", "Ti", "Ti", "Ti", "Ti", "Ti", "Ti", "Ti", "Ti", "Ti", "Ti", "Ti", "Ti", "Ti", "Ti", "Ti", "Ti", "Te", "Te", "Te", "Te", "Te", "Te", "Te", "Te", "Te", "Te", "Te", "Te", "Te", "Te", "Te", "Te"], "positions_A": [[-15.928, -23.168, 27.38], [-15.914, -20.85, 26.128], [-15.929, -20.835, 23.611], [-13.936, -21.995, 21.956], [-15.932, -23.206, 20.646], [-17.93, -19.691, 27.366], [-17.93, -17.355, 26.149], [-17.923, -17.37, 23.633], [-15.906, -18.515, 21.935], [-17.918, -19.683, 20.613], [-19.943, -16.2, 27.393], [-19.951, -13.866, 26.17], [-19.957, -13.888, 23.657], [-17.918, -15.05, 22.007], [-19.93, -16.198, 20.654], [-13.901, -19.689, 27.367], [-13.9, -17.36, 26.137], [-13.892, -17.35, 23.622], [-11.891, -18.499, 21.918], [-13.904, -19.675, 20.613], [-15.91, -16.208, 27.393], [-15.92, -13.871, 26.181], [-15.91, -13.862, 23.669], [-13.884, -15.012, 21.983], [-15.891, -16.176, 20.666], [-17.936, -12.706, 27.413], [-17.933, -10.386, 26.167], [-17.951, -10.37, 23.653], [-15.946, -11.53, 21.996], [-17.946, -12.73, 20.702], [-9.881, -19.677, 27.366], [-9.88, -17.356, 26.12], [-9.873, -17.35, 23.604], [-7.871, -18.53, 21.935], [-9.886, -19.674, 20.604], [-11.885, -16.199, 27.377], [-11.896, -13.864, 26.159], [-11.872, -13.858, 23.644], [-9.854, -15.013, 21.941], [-11.871, -16.155, 20.636], [-13.901, -12.699, 27.406], [-13.909, -10.376, 26.161], [-13.92, -10.355, 23.648], [-11.899, -11.523, 21.996], [-13.92, -12.676, 20.694], [-15.921, -9.206, 27.391], [-15.916, -6.895, 26.123], [-15.931, -6.87, 23.609], [-13.936, -8.04, 21.936], [-15.965, -9.214, 20.653], [-7.87, -16.191, 27.363], [-7.867, -13.866, 26.126], [-7.85, -13.864, 23.608], [-5.851, -15.037, 21.922], [-7.858, -16.2, 20.613], [-9.87, -12.702, 27.378], [-9.882, -10.369, 26.151], [-9.87, -10.381, 23.636], [-7.85, -11.549, 21.931], [-9.89, -12.675, 20.643], [-11.891, -9.204, 27.387], [-11.896, -6.886, 26.13], [-11.906, -6.893, 23.617], [-9.888, -8.078, 21.959], [-11.921, -9.216, 20.645], [-9.89, -5.726, 27.386], [-9.881, -3.407, 26.138], [-9.893, -3.406, 23.623], [-7.886, -4.59, 21.997], [-9.88, -5.763, 20.647], [-8.422, -7.902, 17.204], [-5.631, -5.304, 17.13], [-2.859, -2.735, 17.177], [-0.105, -0.09, 17.256], [-7.431, -11.41, 17.225], [-4.679, -8.78, 17.148], [-1.899, -6.218, 17.124], [0.887, -3.602, 17.207], [-6.393, -14.9, 17.238], [-3.651, -12.275, 17.213], [-0.92, -9.684, 17.188], [1.872, -7.088, 17.206], [-5.37, -18.37, 17.219], [-2.592, -15.777, 17.191], [0.137, -13.176, 17.238], [2.893, -10.552, 17.254], [-6.833, -9.364, 15.478], [-4.041, -6.755, 15.404], [-1.226, -4.159, 15.452], [-10.568, -8.502, 15.519], [-5.797, -12.848, 15.512], [-3.055, -10.243, 15.462], [-0.248, -7.661, 15.457], [-9.556, -12.012, 15.506], [-4.757, -16.315, 15.502], [-2.003, -13.71, 15.502], [0.755, -11.125, 15.524], [-8.539, -15.488, 15.532], [-7.808, -5.853, 15.467], [-5.001, -3.246, 15.442], [1.79, -14.604, 15.521], [-7.539, -18.954, 15.546], [-6.217, -7.314, 13.728], [-3.392, -4.685, 13.713], [-0.624, -2.065, 13.772], [-9.979, -6.43, 13.785], [-5.202, -10.81, 13.756], [-2.402, -8.209, 13.717], [0.391, -5.589, 13.745], [-8.972, -9.936, 13.772], [-4.162, -14.27, 13.777], [-1.384, -11.676, 13.768], [1.397, -9.087, 13.776], [-7.939, -13.434, 13.785], [-3.163, -17.751, 13.748], [-0.362, -15.128, 13.763], [2.397, -12.54, 13.803], [-6.931, -16.905, 13.798], [-8.307, -7.848, 10.451], [-5.538, -5.232, 10.451], [-2.769, -2.616, 10.451], [0.0, 0.0, 10.451], [-7.3, -11.337, 10.451], [-4.531, -8.72, 10.451], [-1.762, -6.104, 10.451], [1.007, -3.488, 10.451], [-6.294, -14.825, 10.451], [-3.524, -12.209, 10.451], [-0.755, -9.593, 10.451], [2.014, -6.976, 10.451], [-5.286, -18.313, 10.451], [-2.517, -15.697, 10.451], [0.252, -13.081, 10.451], [3.021, -10.465, 10.451], [-6.713, -9.302, 8.728], [-3.944, -6.686, 8.728], [-1.175, -4.07, 8.728], [-10.489, -8.43, 8.728], [-5.706, -12.79, 8.728], [-2.937, -10.174, 8.728], [-0.168, -7.558, 8.728], [-9.482, -11.918, 8.728], [-4.699, -16.278, 8.728], [-1.93, -13.662, 8.728], [0.839, -11.046, 8.728], [-8.475, -15.406, 8.728], [-7.72, -5.814, 8.728], [-4.951, -3.198, 8.728], [1.846, -14.534, 8.728], [-7.468, -18.894, 8.728], [-6.126, -7.267, 7.0], [-3.356, -4.651, 7.0], [-0.587, -2.035, 7.0], [-9.902, -6.395, 7.0], [-5.119, -10.755, 7.0], [-2.35, -8.139, 7.0], [0.42, -5.523, 7.0], [-8.895, -9.883, 7.0], [-4.112, -14.244, 7.0], [-1.343, -11.627, 7.0], [1.426, -9.011, 7.0], [-7.888, -13.372, 7.0], [-3.105, -17.732, 7.0], [-0.336, -15.116, 7.0], [2.434, -12.499, 7.0], [-6.881, -16.86, 7.0]]}, "structure_after_dft": {"cell_A": [[-12.083, -6.976, 0.0], [4.028, -13.953, 0.0], [0.0, 0.0, 34.413]], "symbols": ["Se", "In", "Se", "In", "Se", "Se", "In", "Se", "In", "Se", "Se", "In", "Se", "In", "Se", "Se", "In", "Se", "In", "Se", "Se", "In", "Se", "In", "Se", "Se", "In", "Se", "In", "Se", "Se", "In", "Se", "In", "Se", "Se", "In", "Se", "In", "Se", "Se", "In", "Se", "In", "Se", "Se", "In", "Se", "In", "Se", "Se", "In", "Se", "In", "Se", "Se", "In", "Se", "In", "Se", "Se", "In", "Se", "In", "Se", "Se", "In", "Se", "In", "Se", "Te", "Te", "Te", "Te", "Te", "Te", "Te", "Te", "Te", "Te", "Te", "Te", "Te", "Te", "Te", "Te", "Ti", "Ti", "Ti", "Ti", "Ti", "Ti", "Ti", "Ti", "Ti", "Ti", "Ti", "Ti", "Ti", "Ti", "Ti", "Ti", "Te", "Te", "Te", "Te", "Te", "Te", "Te", "Te", "Te", "Te", "Te", "Te", "Te", "Te", "Te", "Te", "Te", "Te", "Te", "Te", "Te", "Te", "Te", "Te", "Te", "Te", "Te", "Te", "Te", "Te", "Te", "Te", "Ti", "Ti", "Ti", "Ti", "Ti", "Ti", "Ti", "Ti", "Ti", "Ti", "Ti", "Ti", "Ti", "Ti", "Ti", "Ti", "Te", "Te", "Te", "Te", "Te", "Te", "Te", "Te", "Te", "Te", "Te", "Te", "Te", "Te", "Te", "Te"], "positions_A": [[-15.934, -23.167, 27.393], [-15.917, -20.85, 26.142], [-15.929, -20.841, 23.626], [-13.928, -21.998, 21.97], [-15.93, -23.199, 20.652], [-17.935, -19.69, 27.375], [-17.932, -17.354, 26.162], [-17.928, -17.374, 23.646], [-15.907, -18.52, 21.949], [-17.92, -19.679, 20.62], [-19.945, -16.2, 27.408], [-19.952, -13.867, 26.188], [-19.958, -13.88, 23.676], [-17.927, -15.048, 22.02], [-19.935, -16.195, 20.661], [-13.909, -19.688, 27.384], [-13.902, -17.36, 26.152], [-13.898, -17.359, 23.638], [-11.887, -18.506, 21.944], [-13.9, -19.678, 20.624], [-15.914, -16.209, 27.406], [-15.922, -13.868, 26.199], [-15.916, -13.872, 23.688], [-13.888, -15.019, 22.0], [-15.896, -16.178, 20.674], [-17.939, -12.706, 27.43], [-17.935, -10.385, 26.187], [-17.952, -10.371, 23.675], [-15.937, -11.532, 22.037], [-17.939, -12.723, 20.714], [-9.884, -19.675, 27.391], [-9.882, -17.36, 26.137], [-9.876, -17.352, 23.623], [-7.871, -18.525, 21.947], [-9.885, -19.683, 20.62], [-11.889, -16.198, 27.388], [-11.898, -13.865, 26.169], [-11.878, -13.864, 23.655], [-9.861, -15.016, 21.951], [-11.876, -16.164, 20.643], [-13.901, -12.703, 27.423], [-13.91, -10.375, 26.189], [-13.91, -10.366, 23.677], [-11.892, -11.526, 22.003], [-13.92, -12.677, 20.706], [-15.925, -9.206, 27.415], [-15.918, -6.894, 26.152], [-15.93, -6.878, 23.638], [-13.926, -8.042, 21.976], [-15.951, -9.22, 20.676], [-7.873, -16.191, 27.374], [-7.869, -13.867, 26.137], [-7.856, -13.867, 23.62], [-5.853, -15.032, 21.936], [-7.861, -16.198, 20.619], [-9.873, -12.704, 27.388], [-9.884, -10.369, 26.168], [-9.87, -10.383, 23.654], [-7.851, -11.548, 21.949], [-9.886, -12.677, 20.646], [-11.891, -9.206, 27.412], [-11.898, -6.888, 26.159], [-11.901, -6.888, 23.646], [-9.886, -8.072, 21.983], [-11.916, -9.212, 20.66], [-9.89, -5.724, 27.406], [-9.884, -3.41, 26.151], [-9.894, -3.402, 23.637], [-7.884, -4.582, 22.007], [-9.88, -5.76, 20.655], [-8.444, -7.921, 17.149], [-5.661, -5.316, 17.089], [-2.886, -2.736, 17.13], [-0.126, -0.098, 17.189], [-7.447, -11.424, 17.161], [-4.694, -8.798, 17.104], [-1.916, -6.222, 17.088], [0.868, -3.606, 17.153], [-6.415, -14.91, 17.171], [-3.668, -12.289, 17.154], [-0.928, -9.693, 17.132], [1.859, -7.091, 17.148], [-5.398, -18.384, 17.159], [-2.619, -15.784, 17.138], [0.119, -13.183, 17.174], [2.878, -10.56, 17.184], [-6.846, -9.366, 15.424], [-4.058, -6.761, 15.372], [-1.261, -4.158, 15.409], [-10.592, -8.508, 15.457], [-5.817, -12.852, 15.444], [-3.065, -10.249, 15.412], [-0.273, -7.654, 15.41], [-9.584, -12.012, 15.441], [-4.784, -16.326, 15.442], [-2.024, -13.721, 15.441], [0.737, -11.126, 15.459], [-8.567, -15.492, 15.46], [-7.829, -5.863, 15.418], [-5.03, -3.257, 15.4], [1.762, -14.608, 15.458], [-7.562, -18.964, 15.476], [-6.227, -7.321, 13.704], [-3.417, -4.696, 13.693], [-0.649, -2.079, 13.737], [-9.991, -6.443, 13.747], [-5.215, -10.813, 13.723], [-2.423, -8.208, 13.696], [0.361, -5.591, 13.716], [-8.988, -9.942, 13.736], [-4.181, -14.283, 13.738], [-1.406, -11.681, 13.732], [1.371, -9.086, 13.738], [-7.961, -13.436, 13.743], [-3.179, -17.767, 13.719], [-0.386, -15.144, 13.73], [2.375, -12.551, 13.76], [-6.949, -16.914, 13.755], [-8.307, -7.848, 10.456], [-5.538, -5.232, 10.456], [-2.769, -2.616, 10.456], [0.0, 0.0, 10.456], [-7.3, -11.337, 10.456], [-4.531, -8.72, 10.456], [-1.762, -6.104, 10.456], [1.007, -3.488, 10.456], [-6.294, -14.825, 10.456], [-3.524, -12.209, 10.456], [-0.755, -9.593, 10.456], [2.014, -6.976, 10.456], [-5.286, -18.313, 10.456], [-2.517, -15.697, 10.456], [0.252, -13.081, 10.456], [3.021, -10.465, 10.456], [-6.713, -9.302, 8.753], [-3.944, -6.686, 8.753], [-1.175, -4.07, 8.753], [-10.489, -8.43, 8.753], [-5.706, -12.79, 8.753], [-2.937, -10.174, 8.753], [-0.168, -7.558, 8.753], [-9.482, -11.918, 8.753], [-4.699, -16.278, 8.753], [-1.93, -13.662, 8.753], [0.839, -11.046, 8.753], [-8.475, -15.406, 8.753], [-7.72, -5.814, 8.753], [-4.951, -3.198, 8.753], [1.846, -14.534, 8.753], [-7.468, -18.894, 8.753], [-6.126, -7.267, 7.03], [-3.356, -4.651, 7.03], [-0.587, -2.035, 7.03], [-9.902, -6.395, 7.03], [-5.119, -10.755, 7.03], [-2.35, -8.139, 7.03], [0.42, -5.523, 7.03], [-8.895, -9.883, 7.03], [-4.112, -14.244, 7.03], [-1.343, -11.627, 7.03], [1.426, -9.011, 7.03], [-7.888, -13.372, 7.03], [-3.105, -17.732, 7.03], [-0.336, -15.116, 7.03], [2.434, -12.499, 7.03], [-6.881, -16.86, 7.03]]}}], "notes_on_the_results": {"notes": ["the sheet is polar, so its ionisation energy and affinity are those of the side that faces the contact; on the free sheet's far side the vacuum level differs from that side's by −1.36 eV, in r²SCAN", "in the slab's own method the sheet's conduction edge lies at −0.23 eV from the Fermi level, so with 0.1 eV of smearing electrons enter that band and hold the Fermi level there; the electron barrier uses HSE06's edge with its spin–orbit shift, which lies at +0.13 eV from that one"]}, "run_times": ["starting structure from the learned potential PET-MAD (166 atoms): 58 s on 16 vCPUs (AMD EPYC).", "r²SCAN+rVV10 relaxation in our DFT code (166 atoms): 3,309 s on 60 vCPUs (Intel Xeon).", "r²SCAN+rVV10 single point in our DFT code (166 atoms): 310 s on 60 vCPUs (AMD EPYC).", "r²SCAN+rVV10 single points on the whole and its two parts in our DFT code (166 atoms): 596 s on 60 vCPUs (AMD EPYC)."]}